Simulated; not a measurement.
{"formula": "LaMg7Zn5", "space_group": "Imm2", "property": "orbital make-up of the electronic states", "method": {"name": "r²SCAN, with Löwdin's projections of the states", "program": "our DFT code", "known_error": "In our tests on 61 crystals, our DFT code and VASP agreed within 0.05 eV on a centre and 1 point on a share nine times in ten, but another choice of orbitals often changes a share by 10 to 60% of itself, and typically moves a centre by 0.1 eV, or by 0.3 for an early metal's d and 0.7 for a metal's p."}, "notes": ["Our DFT code projects the states on free atoms' orbitals, made orthogonal by Löwdin's method, and our own script averages over energy, so counts and shares are approximate.", "A shell's centre is the mean energy of the middle 80% of its filled states, over all its element's atoms, and its marks are the means around their 10% and 90% points. Its count includes its share of the bonds, so a formally empty shell has one too.", "In our tests against measurement (in arXiv:1505.05245 and arXiv:2007.11150), r²SCAN put the d states of Zn and Cd 1.6 to 3.2 eV too high.", "Energies are from the Fermi level, and states are counted down to −12 eV, or −17 for La 5d and Zn 3d. A shell may have gaps between its marks, so its centre is a mean and needn't be a level. Weight in a distant band can pull a mark far out, and the centre too.", "Densities of states are of both spins, and are converged to about 5%, except beside narrow peaks and in dips. Those at the Fermi level are averaged over about 0.1 eV, so beside a steep edge they take in its tail.", "The d shell of La is wide enough to take in part of the neighbours' states, so its weight in the filled states and at the Fermi level can be too high.", "The f shell of La is empty in the free atom, so its count is mixed in from other states, and its weight in the filled states and at the Fermi level depends much on the projection."], "caution": "Some of these results are doubtful; see the notes after them.", "values": {"filled_shells": {"La 5d": {"electrons_per_atom": 3.5, "centre_eV": -1.54, "lower_mark_eV": -4.6, "upper_mark_eV": -0.3}, "La 4f": {"electrons_per_atom": 0.1, "centre_eV": -1.11, "lower_mark_eV": -3.9, "upper_mark_eV": -0.2}, "Zn 3d": {"electrons_per_atom": 10.0, "centre_eV": -7.54, "lower_mark_eV": -7.9, "upper_mark_eV": -7.3}}, "states_at_the_fermi_level_per_eV_per_atom": 0.27, "mean_states_per_eV_per_atom_in_ranges_from_the_fermi_level": {"−1.5 to 0 eV": 0.41, "−0.3 to 0 eV": 0.32, "0 to 0.3 eV": 0.29, "0 to 1.5 eV": 0.37}, "shares_at_the_fermi_level_percent": {"La 5d": 22, "La 4f": 2, "Zn 3d": 1, "the rest": 75}, "states_at_the_fermi_level_per_eV_per_atom_of_its_element": {"La 5d": 0.8, "La 4f": 0.085, "Zn 3d": 0.004}}, "structure": {"cell": {"a": 5.43, "b": 9.62, "c": 9.727}, "sites": [["La", "2a", 0, 0, 0], ["Mg", "2a", 0, 0, 0.3422], ["Mg", "2a", 0, 0, 0.6462], ["Mg", "2b", 0, 0.5, 0.2734], ["Mg", "4d", 0, 0.291, 0.4983], ["Mg", "4d", 0, 0.349, 0.9914], ["Zn", "2b", 0, 0.5, 0.7113], ["Zn", "8e", 0.249, 0.2555, 0.7463]], "relaxed_in": "r²SCAN", "starting_structure": "a calculated one from the Alexandria database"}, "ground_state": {"method": "r²SCAN", "program": "our DFT code", "energy_above_hull_meV_per_atom": 1, "magnetic_order": "none"}, "notes_on_the_results": {"notes": ["Within 1.5 eV of the Fermi level the density of states, per eV and atom and averaged over about 0.1 eV, is highest (0.58) at the upper end of that range. Within 1.5 eV of the Fermi level it is lowest (0.27) at the Fermi level.", "The rest of the states lies in shells that aren't named, such as most elements' outer s, or in no orbital, as between the atoms. At the Fermi level it is so large that the named shells are a poor description. Most metals' empty p shells aren't projected on, so their neighbours' counts and shares take in part of that weight."]}, "run_times": {"this_property": ["Our DFT code, r²SCAN single point with density of states (13 atoms, 8×8×8 k-mesh, 14×14×14 k-mesh for the density of states): 2.7 min on 16 vCPUs (Intel Xeon)."]}}